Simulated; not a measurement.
{"formula": "BaMnMoO6", "space_group": "P312", "property": "band gap", "method": {"name": "HSE06, without phonons or spin–orbit coupling", "program": "dft", "known_error": "In our tests on 44 magnetic insulators of 3d metals, HSE06 missed the measured gap, mostly an edge of absorption, by 0.7 eV on average, and was usually too wide."}, "notes": ["The least direct gap is taken within one spin.", "HSE06's band edges were sought on its k-mesh, at points where the ground state's bands lie at or near their edges, and where its own levels pointed to a narrower gap. So a place that symmetry doesn't fix is usually taken from those bands, and is only rough.", "Excitations within a partly filled d shell can absorb light far below this gap.", "Coordinates of k are in the reciprocal axes of the conventional cell.", "The remaining notes are on the crystal's structure and ground state.", "r²SCAN+U can choose the wrong magnetic order, or give one to a crystal that really has none."], "caution": "The crystal's structure or ground state is in some doubt; see the notes after the results.", "structure": {"cell": {"a": 5.116, "c": 5.709}, "sites": [["Ba", "1a", 0, 0, 0], ["Mn", "1d", "1/3", "2/3", 0.5], ["Mo", "1f", "2/3", "1/3", 0.5], ["O", "6l", 0.002, 0.3957, 0.311]], "relaxed_in": "r²SCAN+U (U = 1.7 eV on Mn and 2.7 eV on Mo)", "starting_structure": "a calculated one from the Alexandria database"}, "values": {"band_gap_eV": 3.4, "gap_type": "indirect", "valence_top_at": "near k = (0.66, −0.33, 0.01)", "conduction_bottom_at": "near k = (0.33, 0.33, 0.41)", "least_direct_gap_eV": 3.43, "least_direct_gap_at": "near k = (0.66, −0.33, 0.01)", "sizes_of_the_largest_moments_within_atomic_spheres_μB": {"Mn": 2.64}}, "ground_state": {"method": "r²SCAN+U", "program": "dft", "energy_above_hull_meV_per_atom": 80, "band_gap_eV": 2.32, "magnetic_order": "ferromagnetic", "kind_of_order_is_decided_in_this_method": false}, "notes_on_the_results": {"notes": ["Both edges belong to the majority spin.", "The remaining notes are on the crystal's structure and ground state.", "The magnetic order is undecided, since the lowest states are too close to rank with confidence.", "The gap depends on the order: in r²SCAN+U and on the same k-points, another state, with opposed spins and no net moment, has a gap that is 0.08 eV wider."]}, "run_times": {"this_property": ["HSE06 single point with band energies (9 atoms, 4×4×4 k-mesh, bands at 3 k-points, spin-polarised): 35 s on 16 vCPUs (AMD EPYC)."]}}